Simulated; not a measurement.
{"formula": "Cd4SeS3", "space_group": "R3m", "property": "electronic permittivity and Born charges", "method": {"name": "HSE06 perturbation theory, with the ions held, on the structure from r²SCAN+rVV10", "program": "dft", "known_error": "In our tests of HSE06 on 19 crystals without moments, the electronic permittivity was typically 2% from the measured one, and at worst 35% too low."}, "notes": ["The structure's stability wasn't tested in HSE06.", "The remaining notes are on the crystal's structure and ground state.", "The gap in r²SCAN+rVV10 is typically 20 to 30% too narrow, by our tests."], "caution": "Some of these results are doubtful; see the notes after them.", "structure": {"cell": {"a": 4.179, "c": 40.997}, "sites": [["Cd", "3a", 0, 0, 0], ["Cd", "3a", 0, 0, 0.2447], ["Cd", "3a", 0, 0, 0.4964], ["Cd", "3a", 0, 0, 0.7481], ["Se", "3a", 0, 0, 0.3091], ["S", "3a", 0, 0, 0.0617], ["S", "3a", 0, 0, 0.5582], ["S", "3a", 0, 0, 0.8099]], "relaxed_in": "r²SCAN+rVV10", "starting_structure": "a calculated one from the Alexandria database"}, "values": {"electronic_permittivity": null, "refractive_index": null, "principal_refractive_indices": null, "birefringence": null, "reflectance_below_the_gap": null, "electronic_polarisability_Å3_per_formula_unit": null, "electronic_permittivity_tensor": null, "born_charges_e": null}, "ground_state": {"method": "r²SCAN+rVV10", "program": "dft", "energy_above_hull_meV_per_atom": 7, "magnetic_order": "none"}, "notes_on_the_results": {"notes": ["The numbers that follow are only as calculated, and are too unsure to count as results. The response to a field didn't converge with the k-points of our usual mesh, and no finer one was run.", "Electronic permittivity ε∞, with the ions held: 5.33 in the plane of a and b and 5.24 along c, with a mean of 5.30. Well below the gap and above the vibrations, the mean gives a refractive index of 2.302, and the birefringence is 0.019, with the lower index for a field along c.", "Born charges in e, as means over directions, with their range over an element's sites: Cd +2.13 to +2.23, Se −2.06, S −2.24 to −2.23.", "Where the gap without exact exchange is narrow or closed, as it is here, HSE06's electronic permittivity can be far off.", "The remaining notes are on the crystal's structure and ground state.", "Another structure of this formula, one from Alexandria in space group Pmn2_1, lies 5 meV per atom below the crystal."]}, "run_times": {"this_property": ["HSE06 single point (8 atoms, 49 k-points): 31 s on 16 vCPUs (AMD EPYC).", "HSE06 DFPT permittivity and Born charges with their ground state (8 atoms, 49 k-points): 11 min on 16 vCPUs (AMD EPYC).", "Together these used 3.1 vCPU-hours."]}}